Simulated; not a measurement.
{"film": "amorphous Nb₂O₅", "guest": "Tl", "method": "Plane-wave PAW DFT in our DFT code, at Γ, in fixed periodic cells with one added atom of the guest. Many starts were proposed by a learned potential, and r²SCAN found every structure here, with a cutoff of 330 eV, coarse grids and a held total spin. Energies are single points at those structures, with a free spin and the program's search for lower electronic states, in r²SCAN, r²SCAN+rVV10 and PBEsol at 570 eV, and in HSE06 and DD-PBE0 at 510 eV. (The cutoffs are smooth, and the program's warnings quote their upper ends, 10% higher.) Another method may prefer another site, spin or path than r²SCAN's. DD-PBE0 is PBE0 with 1/ε∞ of exact exchange, here 0.21. A full shell with a wide gap was tested for a magnetic state only in r²SCAN. There is no spin–orbit coupling, and no thermal or zero-point term. A cell's highest filled and lowest empty Kohn–Sham levels are given where they lie at the guest, shifted for its images, which can put them outside the gap.", "cells": "The film is modelled by 6 periodic cells, with no surface, which were chosen from 8 for a low energy and a wide gap. First the learned potential PET-MAD-S 1.6 quenched them from the melt at a median rate of about 60 K/ps, with springs to keep hot anions from pairing. r²SCAN, in an earlier build of our DFT code, then aged each by keeping whichever of over 100 local disturbances lowered it, and r²SCAN+rVV10 relaxed it to zero stress. This record uses 2 of them.", "check_against_measurements": "We found no measured energy of solution or charge level to check these against. Ten ions' bonds in silica, two silicate glasses and As₂Se₃ were a mean of 3.7% from those in X-ray absorption, and mostly too long, which missed our mark of 3%. The measured ions have compensating charges nearby, which these lack, and six are in a glass of another composition.", "known_errors": "Cells scatter by a median 0.14 eV, and in 10 trials another seed's first search moved the stablest energy by a mean of 0.15 eV (each about 6% of a typical one), and at worst by 0.65 eV. In cells four times as large, 9 energies at charge +1 moved by a mean of 0.02 eV (about 1%), 16 at +2 by 0.10 eV (2%), and 10 at higher charges by 0.25 eV (5%), and at worst by 0.53 eV. About a tenth of charged sites have a potential that is centred away from the guest, and can be further off. VASP's r²SCAN, at the same structures, differed from 21 energies of solution by a mean of 0.04 eV (1.5%). A search twice as hard found a site over 0.1 eV lower for 16 of 81 charges, and ended that much higher for 3. Real films have rarer and deeper sites, and other defects, than a few small cells do, and their density may differ.", "film_alone": {"atoms_in_a_cell": {"Nb": 30, "O": 75}, "density_g_per_cm3": 4.68, "r²SCAN_permittivity_at_Γ_as_a_median_of_three_cells": {"static": 28.26, "optical": 4.8}, "gap_at_Γ_eV": {"r²SCAN": 3.12, "r²SCAN+rVV10": 3.12, "PBEsol": 2.72, "HSE06": 4.12, "DD-PBE0": 4.53}}, "definitions": "An energy of solution is that of moving one atom from its own crystal (hcp Tl, relaxed in each semilocal method on a dense mesh), or from the vacuum, to the lowest site found in a cell. Any electrons go to or from the middle of that method's gap. A real contact sets another Fermi level, and each eV higher adds the charge × 1 eV, so a negative energy needn't mean that the metal dissolves. A charge is the whole cell's, and needn't be the guest's oxidation state. Its images are corrected by Kumagai and Oba's scheme. Charges from 0 to +3 were tried. A learned potential relaxed over 100 starts in a cell, in its voids and its bonds, and at each charge r²SCAN relaxed the lowest few and some others. In cell 1 r²SCAN also started from low sites found there for Sb, Pb and K. The guest replaces no atom, so a slow reaction with the film could end lower. A charge has values only if r²SCAN leaves no loose electron, hole or spin in the film in at least half of the cells, though the film's own bonds may take up or give a pair of electrons. A level under 0 or over the gap lies in a band. Two of the film's atoms count as bonded up to 0.33 Å over their covalent radii's sum, unless both are Si, Ge, B or P and they share two or more N, O or C neighbours. A bond is listed as broken or made only if their distance also changes by over 0.5 Å, and a metal's contacts with metals, Si or Ge aren't listed.", "stablest_charge_at_mid-gap": {"r²SCAN": "+1", "r²SCAN+rVV10": "+1", "PBEsol": "+1", "HSE06": "+1", "DD-PBE0": "+1"}, "its_mean_energy_of_solution_eV": {"from_its_crystal": {"r²SCAN": -1.61, "r²SCAN+rVV10": -1.83, "PBEsol": -1.16}, "from_the_free_atom": {"r²SCAN": -3.69, "r²SCAN+rVV10": -4.18, "PBEsol": -3.55, "HSE06": -3.45, "DD-PBE0": -3.42}}, "references'_moments_μB": {"the_free_atom": 1.0}, "mean_charge_levels_over_the_valence_edge_eV": {"r²SCAN": {"+3/+1": 1.12}, "r²SCAN+rVV10": {"+3/+1": 1.12}, "PBEsol": {"+3/+1": 0.96}, "HSE06": {"+3/+1": 1.78}, "DD-PBE0": {"+3/+1": 1.95}}, "methods_agree_on": {"the_stablest_charge": true, "the_sign_from_its_crystal": true, "the_sign_from_the_free_atom": true}, "by_charge": {"+1": {"mean_from_its_crystal_eV": {"r²SCAN": -1.61, "r²SCAN+rVV10": -1.83, "PBEsol": -1.16}, "mean_from_the_free_atom_eV": {"r²SCAN": -3.69, "r²SCAN+rVV10": -4.18, "PBEsol": -3.55, "HSE06": -3.45, "DD-PBE0": -3.42}, "r²SCAN_lowest_sites": {"cell 1": {"from_its_crystal_eV": -1.66, "charge_correction_in_that_eV": 0.07, "film's_bonds_changed": {"broken": {"Nb–O": 2}, "made": {"Nb–O": 2}}, "neighbours_Å": "O 2.61", "guest's_Bader_charge_e": 0.85, "cell's_moment_μB": 0, "atoms_within_3.6_Å_of_the_guest_xyz": "O -1.44 0.60 2.09; O 2.23 1.73 -0.10; O -1.60 1.39 -1.89; O -2.82 -0.52 0.24; O 1.30 -2.60 -0.33; O -0.04 3.18 -0.51; O -0.14 -2.22 2.39; O -1.44 -2.94 0.19; O 2.91 -0.54 -1.53; O 0.81 0.30 3.30; O 0.90 1.67 -2.95; Nb 1.50 2.84 -1.47"}, "cell 2": {"from_its_crystal_eV": -1.56, "charge_correction_in_that_eV": 0.06, "film's_bonds_changed": {"broken": {"Nb–O": 13}, "made": {"Nb–O": 11}}, "neighbours_Å": "O 2.65", "guest's_Bader_charge_e": 0.84, "cell's_moment_μB": 0, "atoms_within_3.6_Å_of_the_guest_xyz": "O 0.02 -2.62 0.44; O 0.05 -1.79 -2.06; O -2.43 1.14 0.69; O 2.09 1.31 1.40; O -0.39 2.76 0.94; O -0.20 0.82 2.83; O -1.10 0.54 -2.96; O 3.09 0.08 -0.98; O 0.29 2.87 -1.56; O 2.64 -1.46 1.44; Nb 0.94 2.30 2.40; O -0.68 -1.95 2.82"}}}, "+2": {"mean_from_its_crystal_eV": {"r²SCAN": -0.57, "r²SCAN+rVV10": -0.8, "PBEsol": -0.17}, "mean_from_the_free_atom_eV": {"r²SCAN": -2.65, "r²SCAN+rVV10": -3.15, "PBEsol": -2.55, "HSE06": -2.54, "DD-PBE0": -2.48}, "r²SCAN_lowest_sites": {"cell 1": {"from_its_crystal_eV": -0.61, "charge_correction_in_that_eV": 0.21, "film's_bonds_changed": {"broken": {"Nb–O": 1}}, "neighbours_Å": "O 2.30, O 2.32, O 2.43, O 2.43", "guest's_Bader_charge_e": 1.28, "cell's_moment_μB": 1.0, "guest's_Hirshfeld_moment_μB": 0.39, "highest_filled_level": {"over_the_film's_valence_edge_eV": 1.0, "share_on_the_guest": 0.36}, "lowest_empty_level": {"over_the_film's_valence_edge_eV": 1.55, "share_on_the_guest": 0.37}, "atoms_within_3.6_Å_of_the_guest_xyz": "O 0.73 2.01 -0.86; O 1.41 -0.60 -1.74; O -1.44 -1.61 1.11; O -0.56 0.63 2.28; O -0.59 -2.41 -1.46; O 1.84 -1.22 1.96; O -2.84 0.93 0.89; Nb -2.21 -0.49 2.46; O 2.61 1.80 1.32; O 0.67 -3.34 0.64; O 3.18 -1.58 0.10; O -1.09 3.11 1.33; Nb -1.50 -3.26 0.02"}, "cell 2": {"from_its_crystal_eV": -0.54, "charge_correction_in_that_eV": 0.18, "film's_bonds_changed": {"broken": {"Nb–O": 12}, "made": {"Nb–O": 10}}, "neighbours_Å": "O 2.31, O 2.39, O 2.64", "guest's_Bader_charge_e": 1.21, "cell's_moment_μB": 1.0, "guest's_Hirshfeld_moment_μB": 0.38, "highest_filled_level": {"over_the_film's_valence_edge_eV": 0.29, "share_on_the_guest": 0.35}, "lowest_empty_level": {"over_the_film's_valence_edge_eV": 0.96, "share_on_the_guest": 0.38}, "atoms_within_3.6_Å_of_the_guest_xyz": "O 0.12 -2.27 0.39; O -2.09 1.05 0.51; O 0.16 -1.64 -2.06; O 2.15 1.29 1.26; O -0.07 0.85 2.74; O -0.25 2.80 0.86; O -0.97 0.62 -3.04; O 0.41 2.89 -1.64; O 3.22 0.13 -1.08; O 2.79 -1.43 1.32; O -0.59 -1.91 2.80; Nb 1.07 2.33 2.31; O -3.02 -1.59 0.76; Nb -1.49 -2.96 1.32"}}}, "+3": {"mean_from_its_crystal_eV": {"r²SCAN": -0.72, "r²SCAN+rVV10": -0.95, "PBEsol": -0.36}, "mean_from_the_free_atom_eV": {"r²SCAN": -2.8, "r²SCAN+rVV10": -3.3, "PBEsol": -2.74, "HSE06": -2.88, "DD-PBE0": -2.79}, "r²SCAN_lowest_sites": {"cell 1": {"from_its_crystal_eV": -0.78, "charge_correction_in_that_eV": 0.45, "film's_bonds_changed": {"broken": {"Nb–O": 1}}, "neighbours_Å": "O 2.10, O 2.16, O 2.25, O 2.25, O 2.58", "guest's_Bader_charge_e": 1.69, "cell's_moment_μB": 0, "lowest_empty_level": {"over_the_film's_valence_edge_eV": 2.33, "share_on_the_guest": 0.29}, "atoms_within_3.6_Å_of_the_guest_xyz": "O 1.05 -0.66 -1.70; O -0.73 0.73 1.90; O -1.57 -1.41 0.76; O 0.43 1.97 -1.01; O 1.58 -1.10 1.71; O -0.96 -2.45 -1.74; O 2.35 1.85 1.14; O 0.43 -3.23 0.39; Nb -2.45 -0.42 2.20; O -3.10 1.02 0.64; O 3.01 -1.51 -0.08; Nb 3.20 0.00 1.18; O 3.42 0.80 -0.66"}, "cell 2": {"from_its_crystal_eV": -0.66, "charge_correction_in_that_eV": 0.23, "film's_bonds_changed": {"broken": {"Nb–O": 2}, "made": {"Nb–O": 3}}, "neighbours_Å": "O 2.07, O 2.16, O 2.17, O 2.32", "guest's_Bader_charge_e": 1.72, "cell's_moment_μB": 0, "lowest_empty_level": {"over_the_film's_valence_edge_eV": 2.53, "share_on_the_guest": 0.29}, "atoms_within_3.6_Å_of_the_guest_xyz": "O -1.00 1.12 1.43; O 0.65 -2.02 0.42; O 0.82 0.37 -1.97; O -1.61 -0.70 -1.52; O 1.51 2.05 0.99; O -1.48 -1.40 1.87; O -0.71 2.57 -0.77; Nb -0.39 3.05 1.24; Nb -0.39 -0.80 -3.28; Nb -1.62 0.13 3.18"}}}}, "charges_with_no_value": {"0": "In r²SCAN an electron lies in the film, away from the guest, in most or all of the cells."}, "notes_on_the_results": {"doubts": ["At charge +1 in cell 2, a site that was lower only by the film's own settling was passed over.", "At charge +2 in cell 2, a site that was lower only by the film's own settling was passed over.", "At charge +3 in cell 2, a site that was lower only by the film's own settling was passed over."]}, "run_times": ["the guest's starting places, by geometry alone, 2 runs: 5 to 6 s each on 4 vCPUs (AMD EPYC 9755).", "relaxations with a learned potential, and not DFT, 16 runs (106 atoms): 6 to 19 s each on one shared H100.", "relaxations at each charge, in r²SCAN at the searches' cutoff, in our DFT code, 2 runs (106 atoms): 68 to 85 s each on one H100.", "relaxations at each charge, in r²SCAN at the searches' cutoff, in our DFT code, 5 runs (106 atoms): 285 to 728 s each on 4 vCPUs (AMD EPYC 9755).", "single points in r²SCAN, then r²SCAN+rVV10, then PBEsol, with the search for lower states, in our DFT code, 8 runs (105 to 106 atoms): 90 to 522 s each on 8 vCPUs (AMD EPYC, AMD EPYC 9755, Intel Xeon).", "single points in HSE06, then DD-PBE0, with the search for lower states, in our DFT code, 2 runs (105 atoms): 14 to 19 s each on one H200.", "relaxations of the film with the guest taken out, in r²SCAN at the searches' cutoff, in our DFT code, 6 runs (105 atoms): 76 to 456 s each on 4 vCPUs (AMD EPYC 9755, AMD EPYC 9845).", "single points in r²SCAN, with the search for lower states, in our DFT code, 5 runs (105 atoms): 98 to 262 s each on 8 vCPUs (AMD EPYC 9755).", "single points in HSE06, then DD-PBE0, with the search for lower states, in our DFT code, 6 runs (106 atoms): 16 to 36 s each on one H100.", "the free atom in r²SCAN, in our DFT code (1 atoms): 1,729 s on 8 vCPUs (Intel Xeon).", "the free atom in r²SCAN+rVV10, in our DFT code (1 atoms): 663 s on 8 vCPUs (AMD EPYC).", "the free atom in PBEsol, in our DFT code (1 atoms): 1,357 s on 8 vCPUs (Intel Xeon).", "the free atom in HSE06, in our DFT code (1 atoms): 475 s on 8 vCPUs (Intel Xeon).", "the free atom in DD-PBE0, in our DFT code (1 atoms): 362 s on 8 vCPUs (AMD EPYC 9755).", "the guest's own crystal, relaxed in r²SCAN, in our DFT code (2 atoms): 27 s on 8 vCPUs (AMD EPYC).", "the guest's own crystal, relaxed in r²SCAN+rVV10, in our DFT code (2 atoms): 35 s on 8 vCPUs (Intel Xeon).", "the guest's own crystal, relaxed in PBEsol, in our DFT code (2 atoms): 21 s on 8 vCPUs (Intel Xeon)."]}